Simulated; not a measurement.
{"formula": "Ag2ZnSnS4", "space_group": "I-4", "property": "point defect", "of": {"defect": "Al on Zn's site"}, "method": {"name": "DD-RSH-CAM supercell at one k-point, with the atoms held where r²SCAN left them after a search in PBEsol, and corrected for its size", "program": "VASP 6.6.1, with our DFT code for the band gap and the permittivities, and pydefect 0.10.1 for the correction", "known_error": "Seventeen donors' levels were 0.19 eV from measured ones on average, but the six deeper than 0.1 eV were 0.4 off and the worst 1.7."}, "notes": ["Charges from +1 to −1 were calculated, in a supercell of 48 atoms whose images lie 10.7 Å apart. There, at one mean-value k-point, away from Γ, VASP relaxed eleven defect structures with PBEsol, and then, with r²SCAN, the best at each charge that the defect held. A relaxation stops, often at its first step in the second functional, once it is predicted to gain under 4 meV more in the first or 8 meV in the second, and that gain is counted. One that runs out of steps may have up to 50 meV left. The size correction (after Kumagai and Oba) uses a static permittivity of 9.5 to 9.9 by axis.", "VASP then ran DD-RSH-CAM on four of the defect's structures and on the perfect cell, with the atoms held. Those are the states that were stable in r²SCAN or might become so, and the hybrid hasn't tested any other charge. The valence-band top is the perfect cell's highest level, moved by r²SCAN's step from its k-point to the true top, and the gap of 2.1 eV is DD-RSH-CAM's by our DFT code. These values leave out spin–orbit coupling, which hardly changes the ground state's gap. DD-RSH-CAM's share of exact exchange falls from 100% at short range to 15% at long range, which is the inverse of the crystal's electronic permittivity, and is half way between at 0.4 Å.", "Only the nearest neighbours are listed, so longer bonds may be left out.", "A shallow level's depth isn't the hybrid's own, since the model takes its mass and permittivity from the study in r²SCAN.", "The remaining notes are on the crystal's structure and ground state.", "r²SCAN puts Cu's and Ag's filled d levels too high, so such a compound's gap is typically 0.6 to 1.1 eV too narrow, and can close."], "structure": {"cell": {"a": 5.818, "c": 10.861}, "sites": [["Ag", "2a", 0, 0, 0], ["Ag", "2c", 0, 0.5, 0.25], ["Zn", "2b", 0, 0, 0.5], ["Sn", "2d", 0, 0.5, 0.75], ["S", "8g", 0.2238, 0.2448, 0.6213]], "relaxed_in": "r²SCAN", "starting_structure": "a calculated one from the Alexandria database"}, "values": {"host_band_gap_eV": 2.12, "stable_charges": [1, 0], "transition_levels": [{"charges": "+1/0", "above_valence_band_eV": 2.1, "below_conduction_band_eV": 0.03, "kind": "shallow donor"}]}, "ground_state": {"method": "r²SCAN", "program": "our DFT code", "energy_above_hull_meV_per_atom": 0, "magnetic_order": "none"}, "notes_on_the_results": {"notes": ["As the Fermi level rises through the gap, the defect's charge goes from +1 to 0. (+1/0) is shallow: no deeper state of its electron was found, and a hydrogen-like model with a calculated band mass of 0.17 free-electron masses binds it by roughly 0.026 eV. No negative state was found to be stable in the gap (though the crossing (+1/−1) lies only 0.27 eV inside the conduction band).", "Counting from the valence-band top, the study from r²SCAN's energies, in HSE06's gap of 1.6 eV, has (+1/0) shallow, about 0.026 eV from the conduction-band bottom by a hydrogen-like model.", "At a charge of +1, it has 4 S at 2.27 Å, where Zn had 4 S at 2.34 Å.", "At a charge of −1 the extra electrons spread widely from each of the search's usual starting structures that settled in PBEsol, whose conduction band lies too low. So three distorted starting structures were relaxed again at a k-point where that band lies 0.39 eV higher. The lowest structure that kept those electrons localised was relaxed in r²SCAN at the usual k-point, and kept them there too."]}, "run_times": {"this_property": ["Our DFT code, r²SCAN DFPT permittivity and Born charges with their ground state (8 atoms, 128 k-points, 432-point k-mesh for the density and further k-points of its own for the field's response): 83 s on 16 vCPUs (AMD EPYC).", "Our DFT code, RPA@r²SCAN dielectric matrix at one q-point with its ground state (8 atoms, 4 k-points, 767 empty bands, 150 eV screening cutoff): 13 s on 16 vCPUs (AMD EPYC).", "Our DFT code, DD-RSH-CAM single point (8 atoms, 75 k-points): 39 s on 16 vCPUs (AMD EPYC).", "Our DFT code, DD-RSH-CAM's screened stand-in single point with band energies (8 atoms, 75 k-points, bands at 1 k-point): 77 s on 16 vCPUs (AMD EPYC).", "Our DFT code, r²SCAN single point (8 atoms, 4×4×4 k-mesh): 9 s on 4 vCPUs (AMD EPYC).", "Our DFT code, HSE06 single point with band energies (8 atoms, 75 k-points, bands at 1 k-point): 49 s on 16 vCPUs (AMD EPYC).", "Our DFT code, r²SCAN single point with band energies (8 atoms, 5×5×5 k-mesh, bands at 4 k-points): 9 s on 4 vCPUs (AMD EPYC).", "Our DFT code, r²SCAN DFPT Γ-point phonons, permittivity and Born charges with their ground state (8 atoms, 128 k-points, 432-point k-mesh for the density and further k-points of its own for the field's response): 92 s on 16 vCPUs (AMD EPYC).", "pydefect, finite-size charge corrections, 17 runs: 2 to 4 s each on 4 vCPUs, summing to 47 s.", "Its runs, timed or not, include those on the perfect crystal, and the semilocal search for the defect's structures."]}}